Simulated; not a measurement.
{"formula": "Cd2TeS", "space_group": "R3m", "property": "electric field gradients and quadrupole couplings", "method": {"name": "r²SCAN+rVV10", "program": "dft", "known_error": "In our tests on 74 crystals, 83 quadrupole couplings of various elements lay typically 10% from the measured ones, and within 25% four times in five, though small ones can be far off."}, "notes": ["The gradients are for atoms at rest. Vzz is the tensor's principal value of largest size. A coupling is the size of eQVzz/h, for the isotope's tabulated quadrupole moment Q (Stone, IAEA, INDC(NDS)-0833, 2021). A site's number counts its element's sites in the structure's order.", "Spin–orbit coupling is left out, which can move the gradients at and beside Te. In our tests it moved some heavy elements' by next to nothing, and Bi's in Bi₂Se₃ by over half.", "The remaining notes are on the crystal's structure and ground state.", "The ground state's two gaps alone don't show whether spin–orbit coupling has inverted the bands.", "With spin–orbit coupling a gap in r²SCAN+rVV10 is usually too narrow, unless the bands are inverted, so it needn't be nearer the real one than the gap without."], "caution": "The crystal's structure or ground state is in some doubt; see the notes after the results.", "values": {"sites": {"Cd1": {"Vzz_1e21_V_per_m2": -2.27, "asymmetry": 0.0}, "Cd2": {"Vzz_1e21_V_per_m2": 1.38, "asymmetry": 0.0}, "Te": {"Vzz_1e21_V_per_m2": 10.8, "asymmetry": 0.0}, "S": {"Vzz_1e21_V_per_m2": -2.12, "asymmetry": 0.0, "Vzz_axis": "along c (towards a neighbouring Cd)", "isotope": "33S", "quadrupole_coupling_size_MHz": 3.55, "highest_NQR_line_MHz": 1.78}}}, "structure": {"cell": {"a": 4.365, "c": 21.5}, "sites": [["Cd", "3a", 0, 0, 0], ["Cd", "3a", 0, 0, 0.4827], ["Te", "3a", 0, 0, 0.6138], ["S", "3a", 0, 0, 0.1175]], "relaxed_in": "r²SCAN+rVV10", "starting_structure": "a calculated one from the Alexandria database"}, "ground_state": {"method": "r²SCAN+rVV10", "program": "dft", "energy_above_hull_meV_per_atom": 52, "magnetic_order": "none"}, "notes_on_the_results": {"notes": ["By Löwdin's projections, S's p orbital along the axis of Vzz holds 1.75 electrons, and the two across it 1.73 each on average. These counts move charge from anions to cations, so they compare only between sites with like neighbours, and to about 0.03 electron. In our tests an imbalance of under 0.2 electron followed the gradient poorly.", "The remaining notes are on the crystal's structure and ground state.", "Another structure of this formula, one from Alexandria in space group I-42d, lies 33 meV per atom below the crystal.", "In r²SCAN+rVV10, a gap as narrow as this crystal's is often half the real one, or less."]}, "run_times": {"this_property": ["r²SCAN+rVV10 single point with electric field gradients (4 atoms, 392 k-points): 12 s on 4 vCPUs (AMD EPYC).", "r²SCAN+rVV10 single point (4 atoms, 392 k-points): 14 s on 4 vCPUs (AMD EPYC).", "Together these used 1.7 vCPU-minutes."]}}